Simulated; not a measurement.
{"formula": "Ba2PdInO6", "space_group": "Fm-3m", "property": "orbital make-up of the electronic states", "method": {"name": "r²SCAN, with Löwdin's projections of the states", "program": "our DFT code", "known_error": "In our tests on 61 crystals, our DFT code and VASP agreed within 0.05 eV on a centre and 1 point on a share nine times in ten, but another choice of orbitals often changes a share by 10 to 60% of itself, and typically moves a centre by 0.1 eV, or by 0.3 for an early metal's d and 0.7 for a metal's p."}, "notes": ["Our DFT code projects the states on free atoms' orbitals, made orthogonal by Löwdin's method, and our own script averages over energy, so counts and shares are approximate.", "A shell's centre is the mean energy of the middle 80% of its filled states, over all its element's atoms, and its marks are the means around their 10% and 90% points. Its count includes its share of the bonds, so a formally empty shell has one too.", "What a shell has below the lowest energy that is counted, as in the 2s bands of N, O and F, is left out, so its count can be short.", "Energies are from the Fermi level, and states are counted down to −12 eV, or −17 for Ba 5p and In 5s. A shell may have gaps between its marks, so its centre is a mean and needn't be a level. Weight in a distant band can pull a mark far out, and the centre too.", "Densities of states are of both spins, and are converged to about 5%, except beside narrow peaks and in dips. Those at the Fermi level are averaged over about 0.1 eV, so beside a steep edge they take in its tail.", "The rest of the states lies in shells that aren't named, such as most elements' outer s, or in no orbital, as between the atoms. Most metals' empty p shells aren't projected on, so their neighbours' counts and shares take in part of that weight.", "The empty d shell of Ba is projected on for the shares, and not for the counts.", "The d shell of Ba is wide enough to take in part of the neighbours' states, so its weight at the Fermi level can be too high.", "These states are calculated without spin–orbit coupling, which would split Ba 5p and In 5p.", "The remaining notes are on the crystal's structure and ground state.", "Without a U, r²SCAN can turn an insulating oxide or halide with moments into a metal.", "r²SCAN can give a metal moments that are too large, or that the real one lacks, and can choose the wrong order."], "caution": "The crystal's structure or ground state is in some doubt; see the notes after the results.", "values": {"filled_shells": {"Ba 5p": {"electrons_per_atom": 5.9, "centre_eV": -10.33, "lower_mark_eV": -10.6, "upper_mark_eV": -9.3}, "Pd 4d": {"electrons_per_atom": 7.7, "centre_eV": -4.2, "lower_mark_eV": -5.9, "upper_mark_eV": -0.5}, "In 5s": {"electrons_per_atom": 0.5, "centre_eV": -5.92, "lower_mark_eV": -6.8, "upper_mark_eV": -3.3}, "In 5p": {"electrons_per_atom": 0.7, "centre_eV": -3.82, "lower_mark_eV": -8.1, "upper_mark_eV": -1.0}, "O 2p": {"electrons_per_atom": 5.0, "centre_eV": -1.86, "lower_mark_eV": -5.1, "upper_mark_eV": -0.4}}, "states_at_the_fermi_level_per_eV_per_atom": 0.6, "mean_states_per_eV_per_atom_in_ranges_from_the_fermi_level": {"−1.5 to 0 eV": 1.22, "−0.3 to 0 eV": 0.92, "0 to 0.3 eV": 0.33, "0 to 1.5 eV": 0.11}, "shares_at_the_fermi_level_percent": {"O 2p": 69, "Pd 4d": 24, "Ba 5d": 3, "the rest": 3}, "states_at_the_fermi_level_per_eV_per_atom_of_its_element": {"Ba 5d": 0.09, "Pd 4d": 1.45, "In 5s": 0.001, "In 5p": 0.028, "O 2p": 0.7}}, "structure": {"cell": {"a": 8.227}, "sites": [["Ba", "8c", 0.25, 0.25, 0.25], ["Pd", "4a", 0, 0, 0], ["In", "4b", 0.5, 0.5, 0.5], ["O", "24e", 0.2414, 0, 0]], "relaxed_in": "r²SCAN", "starting_structure": "a calculated one from the Alexandria database"}, "ground_state": {"method": "r²SCAN", "program": "our DFT code", "energy_above_hull_meV_per_atom": 73, "magnetic_order": "ferromagnetic"}, "notes_on_the_results": {"notes": ["Within 1.5 eV of the Fermi level the density of states, per eV and atom and averaged over about 0.1 eV, is highest (1.49) at −1.10 eV. It stays above half of that from −1.88 to −0.08 eV, which reaches beyond those 1.5 eV. Unaveraged, it is under 0.002, as in a gap or a very light band, from about +0.23 to +0.48 eV.", "The remaining notes are on the crystal's structure and ground state.", "The Pd ions lie on a symmetry axis and, by a rough count from the net moment, may have their d level partly filled. Uniform strains that split it led to no clearly lower state, but no run started from a Jahn–Teller distortion that alternates from ion to ion. So r²SCAN could have missed a gap that needs such a distortion, or an order of the orbitals or charges."]}, "run_times": {"this_property": ["Our DFT code, r²SCAN single point with density of states, 2 runs (10 atoms, 8×8×8 k-mesh, 14×14×14 k-mesh for the density of states, spin-polarised): 16 to 17 s each on 16 vCPUs.", "Of these, the runs added for the analysis of the shells (methods run: r²SCAN) used 4.5 vCPU-minutes.", "Of these, the runs added for the analysis of the Fermi level (methods run: r²SCAN) used 4.3 vCPU-minutes.", "A calculation may also rest on runs that weren't added for it."]}}